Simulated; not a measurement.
{"series": "Loss of X from InCl2X as a radical, in the gas", "what_changes": "the ligand X", "about": "These values are gathered from the members' own records, and the series may have further members that aren't given here. A pair of members is compared in the methods that have both. The methods disagree on it if two put it in opposite orders, each by more than any stated margin, and it's otherwise too close to tell if one is within that margin. Signs are counted likewise. A percentage is null where the mean size is within the margin. Agreement between methods doesn't show that they're right.", "quantities": [{"quantity": "the reaction's enthalpy at 298 K, in kJ/mol", "methods_and_checks": ["Single points, in Gaussian bases, on PBE0-D3(BJ) structures, with shared vibrational and spin–orbit terms. CCSD(T) is in a triple-zeta basis, with MP2's correction to quadruple zeta. A member may never have been made. The check that follows covers only the members that are marked as within it. On 36 measured main-group bond enthalpies (nearly all to H, halogens or alkyls, and none of them to Ga or In), ωB97M-V is off by a mean of 10 kJ/mol (3.1%), and passes the marks that were set beforehand."], "members": [{"member": "InCpCl2 (X = Cp)", "ωB97M-V": 215.8, "PBE0-D3(BJ)": 210.0, "r²SCAN-D4": 201.6, "ωB97M(2)": 225.9, "CCSD(T)": 221.0}, {"member": "In(allyl)Cl2 (X = allyl, allyl)", "note": "The DFT code warned of allyl in CCSD(T) (reference not lowest), so that method's value is less sure.", "ωB97M-V": 194.5, "PBE0-D3(BJ)": 181.5, "r²SCAN-D4": 164.1, "ωB97M(2)": 199.9, "CCSD(T)": 197.0}, {"member": "InHCl2 (X = H)", "ωB97M-V": 287.1, "PBE0-D3(BJ)": 269.5, "r²SCAN-D4": 271.3, "ωB97M(2)": 284.8, "CCSD(T)": 284.3}, {"member": "InMeCl2 (X = Me)", "ωB97M-V": 266.8, "PBE0-D3(BJ)": 253.5, "r²SCAN-D4": 237.2, "ωB97M(2)": 268.3, "CCSD(T)": 263.1}, {"member": "InEtCl2 (X = Et)", "ωB97M-V": 245.8, "PBE0-D3(BJ)": 232.0, "r²SCAN-D4": 216.1, "ωB97M(2)": 249.6, "CCSD(T)": 247.1}, {"member": "In(nPr)Cl2 (X = nPr, propyl)", "ωB97M-V": 253.2, "PBE0-D3(BJ)": 239.2, "r²SCAN-D4": 223.7, "ωB97M(2)": 257.1, "CCSD(T)": 254.8}, {"member": "In(iPr)Cl2 (X = iPr, isopropyl)", "ωB97M-V": 228.9, "PBE0-D3(BJ)": 214.0, "r²SCAN-D4": 198.9, "ωB97M(2)": 235.0, "CCSD(T)": 234.4}, {"member": "In(nBu)Cl2 (X = nBu, butyl)", "ωB97M-V": 254.4, "PBE0-D3(BJ)": 240.4, "r²SCAN-D4": 224.9, "ωB97M(2)": 258.5, "CCSD(T)": 256.2}, {"member": "In(iBu)Cl2 (X = iBu, isobutyl)", "ωB97M-V": 259.5, "PBE0-D3(BJ)": 245.1, "r²SCAN-D4": 229.3, "ωB97M(2)": 262.9, "CCSD(T)": 260.3}, {"member": "In(tBu)Cl2 (X = tBu, tert-butyl)", "ωB97M-V": 219.7, "PBE0-D3(BJ)": 202.5, "r²SCAN-D4": 188.8, "ωB97M(2)": 227.5, "CCSD(T)": 228.0}, {"member": "In(CH2tBu)Cl2 (X = CH2tBu, neopentyl)", "ωB97M-V": 262.3, "PBE0-D3(BJ)": 247.2, "r²SCAN-D4": 231.4, "ωB97M(2)": 265.6, "CCSD(T)": 262.8}, {"member": "In(CH2SiMe3)Cl2 (X = CH2SiMe3, trimethylsilylmethyl)", "ωB97M-V": 273.6, "PBE0-D3(BJ)": 260.9, "r²SCAN-D4": 244.6, "ωB97M(2)": 277.1, "CCSD(T)": 273.6}, {"member": "In(CH2Ph)Cl2 (X = CH2Ph, benzyl)", "ωB97M-V": 209.8, "PBE0-D3(BJ)": 197.5, "r²SCAN-D4": 180.9, "ωB97M(2)": 215.7, "CCSD(T)": 212.5}, {"member": "In(CF3)Cl2 (X = CF3, trifluoromethyl)", "ωB97M-V": 234.8, "PBE0-D3(BJ)": 211.2, "r²SCAN-D4": 203.9, "ωB97M(2)": 231.0, "CCSD(T)": 227.9}, {"member": "In(vinyl)Cl2 (X = vinyl, vinyl)", "ωB97M-V": 294.1, "PBE0-D3(BJ)": 278.8, "r²SCAN-D4": 262.9, "ωB97M(2)": 297.6, "CCSD(T)": 292.9}, {"member": "InPhCl2 (X = Ph)", "ωB97M-V": 305.6, "PBE0-D3(BJ)": 288.9, "r²SCAN-D4": 271.7, "ωB97M(2)": 310.6, "CCSD(T)": 305.7}, {"member": "In(SiH3)Cl2 (X = SiH3, silyl)", "ωB97M-V": 262.4, "PBE0-D3(BJ)": 248.8, "r²SCAN-D4": 237.1, "ωB97M(2)": 261.2, "CCSD(T)": 256.7}, {"member": "In(SiMe3)Cl2 (X = SiMe3, trimethylsilyl)", "ωB97M-V": 281.7, "PBE0-D3(BJ)": 264.9, "r²SCAN-D4": 253.8, "ωB97M(2)": 279.7, "CCSD(T)": 276.2}, {"member": "In(SiCl3)Cl2 (X = SiCl3, trichlorosilyl)", "ωB97M-V": 248.6, "PBE0-D3(BJ)": 233.6, "r²SCAN-D4": 220.0, "ωB97M(2)": 249.4, "CCSD(T)": 246.0}, {"member": "InFCl2 (X = F)", "ωB97M-V": 439.1, "PBE0-D3(BJ)": 420.9, "r²SCAN-D4": 431.3, "ωB97M(2)": 439.1, "CCSD(T)": 435.6}, {"member": "InCl3 (X = Cl)", "ωB97M-V": 361.9, "PBE0-D3(BJ)": 352.0, "r²SCAN-D4": 352.8, "ωB97M(2)": 360.0, "CCSD(T)": 353.5}, {"member": "InCl2Br (X = Br)", "ωB97M-V": 304.1, "PBE0-D3(BJ)": 304.8, "r²SCAN-D4": 305.4, "ωB97M(2)": 313.2, "CCSD(T)": 309.4}, {"member": "InCl2I (X = I)", "ωB97M-V": 246.1, "PBE0-D3(BJ)": 250.3, "r²SCAN-D4": 246.1, "ωB97M(2)": 258.7, "CCSD(T)": 254.9}, {"member": "InCl2(NCO) (X = NCO, isocyanato)", "ωB97M-V": 340.8, "PBE0-D3(BJ)": 331.7, "r²SCAN-D4": 323.0, "ωB97M(2)": 348.3, "CCSD(T)": 342.1}, {"member": "InCl2(NH2) (X = NH2, amido)", "ωB97M-V": 291.2, "PBE0-D3(BJ)": 275.8, "r²SCAN-D4": 266.7, "ωB97M(2)": 295.7, "CCSD(T)": 289.5}, {"member": "InCl2(NHMe) (X = NHMe, methylamido)", "ωB97M-V": 256.5, "PBE0-D3(BJ)": 240.0, "r²SCAN-D4": 228.8, "ωB97M(2)": 263.6, "CCSD(T)": 260.2}, {"member": "InCl2(NHEt) (X = NHEt, ethylamido)", "ωB97M-V": 259.3, "PBE0-D3(BJ)": 243.7, "r²SCAN-D4": 233.3, "ωB97M(2)": 267.1, "CCSD(T)": 264.9}, {"member": "InCl2(NHiPr) (X = NHiPr, isopropylamido)", "ωB97M-V": 265.4, "PBE0-D3(BJ)": 249.6, "r²SCAN-D4": 239.4, "ωB97M(2)": 272.8, "CCSD(T)": 270.2}, {"member": "InCl2(NHtBu) (X = NHtBu, tert-butylamido)", "ωB97M-V": 267.7, "PBE0-D3(BJ)": 251.3, "r²SCAN-D4": 240.8, "ωB97M(2)": 275.2, "CCSD(T)": 272.3}, {"member": "InCl2(NMe2) (X = NMe2, dimethylamido)", "ωB97M-V": 231.7, "PBE0-D3(BJ)": 215.0, "r²SCAN-D4": 202.9, "ωB97M(2)": 241.1, "CCSD(T)": 238.9}, {"member": "InCl2(NEtMe) (X = NEtMe, ethylmethylamido)", "ωB97M-V": 233.4, "PBE0-D3(BJ)": 216.2, "r²SCAN-D4": 204.9, "ωB97M(2)": 242.4, "CCSD(T)": 240.5}, {"member": "InCl2(NEt2) (X = NEt2, diethylamido)", "ωB97M-V": 231.7, "PBE0-D3(BJ)": 214.9, "r²SCAN-D4": 203.6, "ωB97M(2)": 241.1, "CCSD(T)": 240.4}, {"member": "InCl2(NiPr2) (X = NiPr2, diisopropylamido)", "ωB97M-V": 237.7, "PBE0-D3(BJ)": 220.1, "r²SCAN-D4": 207.0, "ωB97M(2)": 245.3, "CCSD(T)": 243.4}, {"member": "InCl2(NC4H8) (X = NC4H8, pyrrolidino)", "ωB97M-V": 224.6, "PBE0-D3(BJ)": 207.3, "r²SCAN-D4": 194.4, "ωB97M(2)": 235.0, "CCSD(T)": 232.9}, {"member": "InCl2(NSi2H6) (X = NSi2H6, disilylamido)", "ωB97M-V": 314.8, "PBE0-D3(BJ)": 297.5, "r²SCAN-D4": 284.1, "ωB97M(2)": 325.4, "CCSD(T)": 323.8}, {"member": "InCl2(hmds) (X = hmds, bis(trimethylsilyl)amido)", "ωB97M-V": 326.0, "PBE0-D3(BJ)": 308.7, "r²SCAN-D4": 295.8, "ωB97M(2)": 334.1, "CCSD(T)": 332.8}, {"member": "InCl2(OH) (X = OH, hydroxo)", "ωB97M-V": 342.8, "PBE0-D3(BJ)": 326.4, "r²SCAN-D4": 328.0, "ωB97M(2)": 348.8, "CCSD(T)": 344.1}, {"member": "InCl2(OMe) (X = OMe, methoxo)", "ωB97M-V": 276.7, "PBE0-D3(BJ)": 257.7, "r²SCAN-D4": 255.7, "ωB97M(2)": 286.7, "CCSD(T)": 287.3}, {"member": "InCl2(OEt) (X = OEt, ethoxo)", "ωB97M-V": 281.3, "PBE0-D3(BJ)": 262.3, "r²SCAN-D4": 260.5, "ωB97M(2)": 292.0, "CCSD(T)": 293.5}, {"member": "InCl2(OtBu) (X = OtBu, tert-butoxo)", "ωB97M-V": 295.3, "PBE0-D3(BJ)": 275.9, "r²SCAN-D4": 273.6, "ωB97M(2)": 305.0, "CCSD(T)": 305.6}, {"member": "InCl2(OCH2CF3) (X = OCH2CF3, 2,2,2-trifluoroethoxo)", "ωB97M-V": 304.7, "PBE0-D3(BJ)": 280.8, "r²SCAN-D4": 282.5, "ωB97M(2)": 312.6, "CCSD(T)": 312.8}, {"member": "InCl2(OPh) (X = OPh, phenoxo)", "ωB97M-V": 218.6, "PBE0-D3(BJ)": 203.6, "r²SCAN-D4": 198.3, "ωB97M(2)": 226.9, "CCSD(T)": 223.2}, {"member": "InCl2(OSiH3) (X = OSiH3, siloxo)", "ωB97M-V": 355.8, "PBE0-D3(BJ)": 336.6, "r²SCAN-D4": 332.9, "ωB97M(2)": 365.4, "CCSD(T)": 365.3}, {"member": "InCl2(OSiMe3) (X = OSiMe3, trimethylsiloxo)", "ωB97M-V": 359.7, "PBE0-D3(BJ)": 340.4, "r²SCAN-D4": 335.5, "ωB97M(2)": 369.1, "CCSD(T)": 369.7}, {"member": "InCl2(SH) (X = SH, sulfanyl)", "ωB97M-V": 295.1, "PBE0-D3(BJ)": 287.2, "r²SCAN-D4": 282.2, "ωB97M(2)": 296.5, "CCSD(T)": 290.7}, {"member": "InCl2(SMe) (X = SMe, methanethiolato)", "ωB97M-V": 271.7, "PBE0-D3(BJ)": 263.0, "r²SCAN-D4": 257.5, "ωB97M(2)": 274.7, "CCSD(T)": 271.3}, {"member": "InCl2(StBu) (X = StBu, tert-butanethiolato)", "ωB97M-V": 284.2, "PBE0-D3(BJ)": 275.3, "r²SCAN-D4": 269.0, "ωB97M(2)": 287.0, "CCSD(T)": 283.9}, {"member": "InCl2(O2CH) (X = O2CH, formato)", "note": "CCSD(T) is unsure for O2CH, whose T1 diagnostic is 0.050. The DFT code warned of O2CH in CCSD(T) (other roots, reference not lowest), so that method's value is less sure.", "ωB97M-V": 401.4, "PBE0-D3(BJ)": 367.6, "r²SCAN-D4": 354.1, "ωB97M(2)": 404.5, "CCSD(T)": 404.3}, {"member": "InCl2(OAc) (X = OAc, acetato)", "note": "The DFT code warned of OAc in CCSD(T) (other roots, reference not lowest), so that method's value is less sure.", "ωB97M-V": 402.7, "PBE0-D3(BJ)": 369.6, "r²SCAN-D4": 358.3, "ωB97M(2)": 403.5, "CCSD(T)": 401.7}, {"member": "InCl2(acac) (X = acac, acetylacetonato)", "ωB97M-V": 365.2, "PBE0-D3(BJ)": 350.1, "r²SCAN-D4": 352.0, "ωB97M(2)": 373.2, "CCSD(T)": 365.4}, {"member": "InCl2(hfac) (X = hfac, hexafluoroacetylacetonato)", "ωB97M-V": 367.3, "PBE0-D3(BJ)": 354.2, "r²SCAN-D4": 356.5, "ωB97M(2)": 375.0, "CCSD(T)": 368.1}, {"member": "InCl2(Me-amd) (X = Me-amd, N,N'-dimethylacetamidinato)", "note": "The DFT code warned of Me-amd in CCSD(T) (reference not lowest), so that method's value is less sure.", "ωB97M-V": 341.6, "PBE0-D3(BJ)": 323.8, "r²SCAN-D4": 314.9, "ωB97M(2)": 353.4, "CCSD(T)": 347.1}, {"member": "InCl2(iPr-amd) (X = iPr-amd, N,N'-diisopropylacetamidinato)", "ωB97M-V": 357.0, "PBE0-D3(BJ)": 339.8, "r²SCAN-D4": 329.6, "ωB97M(2)": 367.6, "CCSD(T)": 362.1}, {"member": "InCl2(dmae) (X = dmae, 2-dimethylaminoethoxo)", "ωB97M-V": 391.3, "PBE0-D3(BJ)": 357.7, "r²SCAN-D4": 343.9, "ωB97M(2)": 403.1, "CCSD(T)": 408.4}, {"member": "InCl2(dmp) (X = dmp, 3-dimethylaminopropyl)", "ωB97M-V": 350.0, "PBE0-D3(BJ)": 329.9, "r²SCAN-D4": 316.1, "ωB97M(2)": 357.9, "CCSD(T)": 355.5}], "agreement": {"margin": 4.0, "all methods": {"on_each_member's_sign": {"agree": 55, "disagree": 0}, "on_each_pair's_order": {"agree": 1331, "disagree": 44, "too_close_to_tell": 110}}, "PBE0-D3(BJ) against ωB97M-V": {"on_each_member's_sign": {"agree": 55, "disagree": 0}, "on_each_pair's_order": {"agree": 1391, "disagree": 8, "too_close_to_tell": 86}, "mean_difference": -15.9, "mean_absolute_difference_as_percent_of_the_mean_size": 5.5, "mean_absolute_difference_in_changes_between_members_as_percent_of_their_mean_size": 10.1}, "r²SCAN-D4 against ωB97M-V": {"on_each_member's_sign": {"agree": 55, "disagree": 0}, "on_each_pair's_order": {"agree": 1371, "disagree": 22, "too_close_to_tell": 92}, "mean_difference": -24.9, "mean_absolute_difference_as_percent_of_the_mean_size": 8.6, "mean_absolute_difference_in_changes_between_members_as_percent_of_their_mean_size": 16.2}, "ωB97M(2) against ωB97M-V": {"on_each_member's_sign": {"agree": 55, "disagree": 0}, "on_each_pair's_order": {"agree": 1403, "disagree": 4, "too_close_to_tell": 78}, "mean_difference": 5.92, "mean_absolute_difference_as_percent_of_the_mean_size": 2.2, "mean_absolute_difference_in_changes_between_members_as_percent_of_their_mean_size": 7.2}, "CCSD(T) against ωB97M-V": {"on_each_member's_sign": {"agree": 55, "disagree": 0}, "on_each_pair's_order": {"agree": 1384, "disagree": 9, "too_close_to_tell": 92}, "mean_difference": 3.14, "mean_absolute_difference_as_percent_of_the_mean_size": 1.7, "mean_absolute_difference_in_changes_between_members_as_percent_of_their_mean_size": 9.4}}}, {"quantity": "the length of the bond that breaks, in Å", "methods_and_checks": ["Relaxed in PBE0-D3(BJ), in the DFT code. On 33 measured gas-phase bond lengths, PBE0-D3(BJ) is off by a mean of 0.009 Å (0.5%), and passes the marks that were set beforehand."], "members": [{"member": "InHCl2 (X = H)", "PBE0-D3(BJ)": 1.695}, {"member": "InMeCl2 (X = Me)", "PBE0-D3(BJ)": 2.126}, {"member": "InEtCl2 (X = Et)", "PBE0-D3(BJ)": 2.145}, {"member": "In(nPr)Cl2 (X = nPr, propyl)", "PBE0-D3(BJ)": 2.147}, {"member": "In(iPr)Cl2 (X = iPr, isopropyl)", "PBE0-D3(BJ)": 2.164}, {"member": "In(nBu)Cl2 (X = nBu, butyl)", "PBE0-D3(BJ)": 2.146}, {"member": "In(iBu)Cl2 (X = iBu, isobutyl)", "PBE0-D3(BJ)": 2.149}, {"member": "In(tBu)Cl2 (X = tBu, tert-butyl)", "PBE0-D3(BJ)": 2.181}, {"member": "In(CH2tBu)Cl2 (X = CH2tBu, neopentyl)", "PBE0-D3(BJ)": 2.145}, {"member": "In(CH2SiMe3)Cl2 (X = CH2SiMe3, trimethylsilylmethyl)", "PBE0-D3(BJ)": 2.124}, {"member": "In(CH2Ph)Cl2 (X = CH2Ph, benzyl)", "PBE0-D3(BJ)": 2.156}, {"member": "In(CF3)Cl2 (X = CF3, trifluoromethyl)", "PBE0-D3(BJ)": 2.21}, {"member": "In(vinyl)Cl2 (X = vinyl, vinyl)", "PBE0-D3(BJ)": 2.108}, {"member": "InPhCl2 (X = Ph)", "PBE0-D3(BJ)": 2.11}, {"member": "In(SiH3)Cl2 (X = SiH3, silyl)", "PBE0-D3(BJ)": 2.555}, {"member": "In(SiMe3)Cl2 (X = SiMe3, trimethylsilyl)", "PBE0-D3(BJ)": 2.579}, {"member": "In(SiCl3)Cl2 (X = SiCl3, trichlorosilyl)", "PBE0-D3(BJ)": 2.562}, {"member": "InFCl2 (X = F)", "PBE0-D3(BJ)": 1.927}, {"member": "InCl3 (X = Cl)", "PBE0-D3(BJ)": 2.295}, {"member": "InCl2Br (X = Br)", "PBE0-D3(BJ)": 2.428}, {"member": "InCl2I (X = I)", "PBE0-D3(BJ)": 2.619}, {"member": "InCl2(NCO) (X = NCO, isocyanato)", "PBE0-D3(BJ)": 2.006}, {"member": "InCl2(NH2) (X = NH2, amido)", "PBE0-D3(BJ)": 2.002}, {"member": "InCl2(NHMe) (X = NHMe, methylamido)", "PBE0-D3(BJ)": 1.987}, {"member": "InCl2(NHEt) (X = NHEt, ethylamido)", "PBE0-D3(BJ)": 1.999}, {"member": "InCl2(NHiPr) (X = NHiPr, isopropylamido)", "PBE0-D3(BJ)": 2.005}, {"member": "InCl2(NHtBu) (X = NHtBu, tert-butylamido)", "PBE0-D3(BJ)": 2.002}, {"member": "InCl2(NMe2) (X = NMe2, dimethylamido)", "PBE0-D3(BJ)": 1.985}, {"member": "InCl2(NEtMe) (X = NEtMe, ethylmethylamido)", "PBE0-D3(BJ)": 1.989}, {"member": "InCl2(NEt2) (X = NEt2, diethylamido)", "PBE0-D3(BJ)": 1.996}, {"member": "InCl2(NiPr2) (X = NiPr2, diisopropylamido)", "PBE0-D3(BJ)": 2.004}, {"member": "InCl2(NC4H8) (X = NC4H8, pyrrolidino)", "PBE0-D3(BJ)": 1.981}, {"member": "InCl2(NSi2H6) (X = NSi2H6, disilylamido)", "PBE0-D3(BJ)": 2.016}, {"member": "InCl2(hmds) (X = hmds, bis(trimethylsilyl)amido)", "PBE0-D3(BJ)": 2.017}, {"member": "InCl2(OH) (X = OH, hydroxo)", "PBE0-D3(BJ)": 1.962}, {"member": "InCl2(OMe) (X = OMe, methoxo)", "PBE0-D3(BJ)": 1.957}, {"member": "InCl2(OEt) (X = OEt, ethoxo)", "PBE0-D3(BJ)": 1.961}, {"member": "InCl2(OtBu) (X = OtBu, tert-butoxo)", "PBE0-D3(BJ)": 1.958}, {"member": "InCl2(OCH2CF3) (X = OCH2CF3, 2,2,2-trifluoroethoxo)", "PBE0-D3(BJ)": 1.993}, {"member": "InCl2(OPh) (X = OPh, phenoxo)", "PBE0-D3(BJ)": 1.974}, {"member": "InCl2(OSiH3) (X = OSiH3, siloxo)", "PBE0-D3(BJ)": 1.952}, {"member": "InCl2(OSiMe3) (X = OSiMe3, trimethylsiloxo)", "PBE0-D3(BJ)": 1.945}, {"member": "InCl2(SH) (X = SH, sulfanyl)", "PBE0-D3(BJ)": 2.355}, {"member": "InCl2(SMe) (X = SMe, methanethiolato)", "PBE0-D3(BJ)": 2.35}, {"member": "InCl2(StBu) (X = StBu, tert-butanethiolato)", "PBE0-D3(BJ)": 2.347}]}]}